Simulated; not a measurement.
{"series": "Co adatoms on Ta(110), under strain", "what_changes": "the biaxial strain", "about": "These values are gathered from the members' own records, and the series may have further members that aren't given here. A pair of members is compared in the methods that have both. The methods disagree on it if two put it in opposite orders, each by more than any stated margin, and it's otherwise too close to tell if one is within that margin. Signs are counted likewise. A percentage is null where the mean size is within the margin. Agreement between methods doesn't show that they're right.", "quantities": [{"quantity": "barrier for hopping, in the easiest direction, in eV", "methods_and_checks": [{"for": ["3% of biaxial compression", "1.5% of biaxial compression", "1.5% of biaxial tension", "3% of biaxial tension"], "about": "Plane-wave PAW in the DFT code. Sites and paths were searched on a learned potential that was corrected to each member's first method, and were converged in every semilocal one, while any hybrid's values are single points. A barrier for hopping is the highest saddle on the lowest route that was found from the adatom's lowest site to a copy of it, less that site's energy. On flat faces, mostly of metals, r²SCAN+rVV10's barriers have a median error of 26% against 87 measurements, which misses our mark of 20%. No strained, capped, alloyed or partly covered metal was among them."}, {"for": ["no strain"], "about": "Plane-wave PAW in the DFT code. Sites and paths were searched on a learned potential that was corrected to each member's first method, and were converged in every semilocal one, while any hybrid's values are single points. A barrier for hopping is the highest saddle on the lowest route that was found from the adatom's lowest site to a copy of it, less that site's energy. On flat faces, mostly of metals, r²SCAN+rVV10's barriers have a median error of 26% against 87 measurements, which misses our mark of 20%."}], "members": [{"member": "3% of biaxial compression", "note": "Its own record lists a doubt.", "r²SCAN+rVV10": 0.454, "PBEsol": 0.517, "RPBE": 0.489}, {"member": "1.5% of biaxial compression", "note": "Its own record lists a doubt.", "r²SCAN+rVV10": 0.452, "PBEsol": 0.532, "RPBE": 0.496}, {"member": "no strain", "note": "Its own record lists a doubt.", "r²SCAN+rVV10": 0.473, "PBEsol": 0.569, "RPBE": 0.515}, {"member": "1.5% of biaxial tension", "note": "Its own record lists a doubt.", "r²SCAN+rVV10": 0.503, "PBEsol": 0.607, "RPBE": 0.531}, {"member": "3% of biaxial tension", "note": "Its own record lists a doubt.", "r²SCAN+rVV10": 0.546, "PBEsol": 0.636, "RPBE": 0.543}], "agreement": {"margin": 0.02, "all methods": {"on_each_member's_sign": {"agree": 5, "disagree": 0}, "on_each_pair's_order": {"agree": 5, "disagree": 0, "too_close_to_tell": 5}}, "PBEsol against r²SCAN+rVV10": {"on_each_member's_sign": {"agree": 5, "disagree": 0}, "on_each_pair's_order": {"agree": 8, "disagree": 0, "too_close_to_tell": 2}, "mean_difference": 0.0866, "mean_absolute_difference_as_percent_of_the_mean_size": 17.8, "mean_absolute_difference_in_changes_between_members_as_percent_of_their_mean_size": 41.4}, "RPBE against r²SCAN+rVV10": {"on_each_member's_sign": {"agree": 5, "disagree": 0}, "on_each_pair's_order": {"agree": 5, "disagree": 0, "too_close_to_tell": 5}, "mean_difference": 0.0292, "mean_absolute_difference_as_percent_of_the_mean_size": 6.3, "mean_absolute_difference_in_changes_between_members_as_percent_of_their_mean_size": 45.6}}}, {"quantity": "adsorption energy, in eV", "methods_and_checks": ["Plane-wave PAW in the DFT code. Sites and paths were searched on a learned potential that was corrected to each member's first method, and were converged in every semilocal one, while any hybrid's values are single points. An adsorption energy is from the clean slab and the free atom, and is negative where the atom binds. Against 26 measured adsorption energies of metal atoms, nearly all on metals, r²SCAN+rVV10's median error is 26% (0.53 eV; always guessing the measured median gives 15%), and it binds too strongly in 21. That misses our mark of 10%."], "members": [{"member": "3% of biaxial compression", "note": "Its own record lists a doubt.", "r²SCAN+rVV10": -4.688, "PBEsol": -5.562, "RPBE": -4.394}, {"member": "1.5% of biaxial compression", "note": "Its own record lists a doubt.", "r²SCAN+rVV10": -4.692, "PBEsol": -5.589, "RPBE": -4.398}, {"member": "no strain", "note": "Its own record lists a doubt.", "r²SCAN+rVV10": -4.68, "PBEsol": -5.614, "RPBE": -4.39}, {"member": "1.5% of biaxial tension", "note": "Its own record lists a doubt.", "r²SCAN+rVV10": -4.664, "PBEsol": -5.617, "RPBE": -4.369}, {"member": "3% of biaxial tension", "note": "Its own record lists a doubt.", "r²SCAN+rVV10": -4.669, "PBEsol": -5.584, "RPBE": -4.344}], "agreement": {"margin": 0.02, "all methods": {"on_each_member's_sign": {"agree": 5, "disagree": 0}, "on_each_pair's_order": {"agree": 0, "disagree": 3, "too_close_to_tell": 7}}, "PBEsol against r²SCAN+rVV10": {"on_each_member's_sign": {"agree": 5, "disagree": 0}, "on_each_pair's_order": {"agree": 0, "disagree": 2, "too_close_to_tell": 8}, "mean_difference": -0.915, "mean_absolute_difference_as_percent_of_the_mean_size": 19.5, "mean_absolute_difference_in_changes_between_members_as_percent_of_their_mean_size": null}, "RPBE against r²SCAN+rVV10": {"on_each_member's_sign": {"agree": 5, "disagree": 0}, "on_each_pair's_order": {"agree": 3, "disagree": 0, "too_close_to_tell": 7}, "mean_difference": 0.3, "mean_absolute_difference_as_percent_of_the_mean_size": 6.4, "mean_absolute_difference_in_changes_between_members_as_percent_of_their_mean_size": null}}}]}